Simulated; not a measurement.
{"series": "Splitting the dimer of M(OSiMe3)3, in the gas", "what_changes": "the central atom, M", "about": "These values are gathered from the members' own records, and the series may have further members that aren't given here. A pair of members is compared in the methods that have both. The methods disagree on it if two put it in opposite orders, each by more than any stated margin, and it's otherwise too close to tell if one is within that margin. Signs are counted likewise. A percentage is null where the mean size is within the margin. Agreement between methods doesn't show that they're right.", "quantities": [{"quantity": "the reaction's enthalpy at 298 K, in kJ/mol", "methods_and_checks": ["Single points, in Gaussian bases, on PBE0-D3(BJ) structures, with shared vibrational and spin–orbit terms. CCSD(T) is in a triple-zeta basis, with MP2's correction to quadruple zeta. A member may never have been made. The check that follows covers only the members that are marked as within it. On 20 measured enthalpies of splitting dimers (halides of Li, Na, K, Al, Ga, In, Sn and Fe, and Al2Me6), ωB97M-V is off by a mean of 5 kJ/mol (3.1%), and passes the marks that were set beforehand."], "members": [{"member": "Sc(OSiMe3)3", "note": "The dimer is bridged by 2 OSiMe3.", "ωB97M-V": 310.7, "PBE0-D3(BJ)": 317.9, "r²SCAN-D4": 296.6, "ωB97M(2)": 312.7}, {"member": "Y(OSiMe3)3", "note": "The dimer is bridged by 2 OSiMe3.", "ωB97M-V": 313.2, "PBE0-D3(BJ)": 316.9, "r²SCAN-D4": 305.2, "ωB97M(2)": 309.4}, {"member": "La(OSiMe3)3", "note": "The dimer is bridged by 2 OSiMe3.", "ωB97M-V": 258.5, "PBE0-D3(BJ)": 247.3, "r²SCAN-D4": 233.3, "ωB97M(2)": 258.2}, {"member": "B(OSiMe3)3", "note": "The lowest dimer found is a loose pair, with no bonded bridge.", "ωB97M-V": 36.1, "PBE0-D3(BJ)": 37.9, "r²SCAN-D4": 31.3, "ωB97M(2)": 27.5}, {"member": "Al(OSiMe3)3", "note": "The dimer is bridged by 2 OSiMe3.", "ωB97M-V": 301.1, "PBE0-D3(BJ)": 307.6, "r²SCAN-D4": 299.0, "ωB97M(2)": 289.0}, {"member": "Ga(OSiMe3)3", "note": "The dimer is bridged by 2 OSiMe3.", "ωB97M-V": 245.9, "PBE0-D3(BJ)": 246.0, "r²SCAN-D4": 238.5, "ωB97M(2)": 234.2}, {"member": "In(OSiMe3)3", "note": "The dimer is bridged by 2 OSiMe3.", "ωB97M-V": 268.4, "PBE0-D3(BJ)": 262.9, "r²SCAN-D4": 257.3, "ωB97M(2)": 259.5}, {"member": "Sb(OSiMe3)3", "note": "The lowest dimer found is a loose pair, with no bonded bridge.", "ωB97M-V": 70.9, "PBE0-D3(BJ)": 69.7, "r²SCAN-D4": 58.9, "ωB97M(2)": 62.7}, {"member": "Bi(OSiMe3)3", "note": "The dimer is bridged by 2 OSiMe3.", "ωB97M-V": 101.5, "PBE0-D3(BJ)": 99.1, "r²SCAN-D4": 88.8, "ωB97M(2)": 92.8}], "agreement": {"margin": 4.0, "all methods": {"on_each_member's_sign": {"agree": 9, "disagree": 0}, "on_each_pair's_order": {"agree": 32, "disagree": 1, "too_close_to_tell": 3}}, "PBE0-D3(BJ) against ωB97M-V": {"on_each_member's_sign": {"agree": 9, "disagree": 0}, "on_each_pair's_order": {"agree": 34, "disagree": 0, "too_close_to_tell": 2}, "mean_difference": -0.111, "mean_absolute_difference_as_percent_of_the_mean_size": 2.1, "mean_absolute_difference_in_changes_between_members_as_percent_of_their_mean_size": 5.5}, "r²SCAN-D4 against ωB97M-V": {"on_each_member's_sign": {"agree": 9, "disagree": 0}, "on_each_pair's_order": {"agree": 33, "disagree": 1, "too_close_to_tell": 2}, "mean_difference": -10.8, "mean_absolute_difference_as_percent_of_the_mean_size": 5.1, "mean_absolute_difference_in_changes_between_members_as_percent_of_their_mean_size": 6.0}, "ωB97M(2) against ωB97M-V": {"on_each_member's_sign": {"agree": 9, "disagree": 0}, "on_each_pair's_order": {"agree": 34, "disagree": 0, "too_close_to_tell": 2}, "mean_difference": -6.7, "mean_absolute_difference_as_percent_of_the_mean_size": 3.4, "mean_absolute_difference_in_changes_between_members_as_percent_of_their_mean_size": 4.5}}}]}